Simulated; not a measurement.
{"formula": "K3Fe2H9", "space_group": "P6_3/mmc", "property": "effective masses", "method": {"name": "r²SCAN without spin–orbit coupling or phonons, as the bare bands' conductivity masses, averaged over each edge's carriers at 300 K", "program": "The DFT code and BoltzTraP2 26.3.1"}, "notes": ["A carrier's mass is the harmonic mean over directions.", "The distance to the next band is the least at one k-point, among the states within 0.1 eV of the edge.", "The masses are averaged over magnetic domains.", "The moments are held in their order, which a real crystal may have lost at 300 K. Another order, even of nearly the same energy, can halve or double a heavy mass.", "Values are capped at 50 mₑ. A heavier mass is only rough, and the interpolation's noise can make it far too light.", "The remaining notes are on the crystal's structure and ground state.", "r²SCAN can choose the wrong magnetic order, or give one to a crystal that really has none.", "r²SCAN puts the magnetic metals Cr, Fe and Co too low in energy beside many of their compounds, so this crystal's energy above the hull may be too high."], "caution": "Some of these results are doubtful; see the notes after them.", "values": {"electron_mass_mₑ": "over 50", "electron_masses_by_direction_mₑ": {"in the ab plane": "over 50", "along c": "over 50"}, "electron_density_of_states_mass_mₑ": 23, "effective_density_of_conduction_states_at_300_K_per_cm3": 2.7e+21, "distance_to_the_next_conduction_band_of_its_spin_eV": 0.0, "hole_mass_mₑ": "over 50", "hole_masses_by_direction_mₑ": {"in the ab plane": "over 50", "along c": "over 50"}, "hole_density_of_states_mass_mₑ": 26, "effective_density_of_valence_states_at_300_K_per_cm3": 3.3e+21, "distance_to_the_next_valence_band_of_its_spin_eV": 0.0}, "structure": {"cell": {"a": 5.653, "c": 13.577}, "sites": [["K", "2b", 0, 0, 0.25], ["K", "4f", "1/3", "2/3", 0.0816], ["Fe", "4f", "1/3", "2/3", 0.6717], ["H", "6h", 0.5312, 0.0624, 0.25], ["H", "12k", 0.2064, 0.4128, 0.6032]], "relaxed_in": "r²SCAN", "starting_structure": "a guess, made by putting other elements into another crystal's structure, and relaxing or resizing it with learned potentials"}, "ground_state": {"method": "r²SCAN", "program": "dft", "energy_above_hull_meV_per_atom": 1, "magnetic_order": "antiferromagnetic", "kind_of_order_is_decided_in_this_method": false}, "notes_on_the_results": {"notes": ["Electrons: 130 mₑ in the ab plane and 550 along c, with a harmonic mean of 170. Their density-of-states mass, with all bands and valleys, is 22.6 mₑ. At the edge's own wavevector, the next band of its spin lies 0.01 eV higher. Among the states within 0.1 eV of the edge, that vertical distance falls to zero.", "Holes: 170 mₑ in the ab plane and 1800 along c, with a harmonic mean of 240. Their density-of-states mass, with all bands and valleys, is 25.8 mₑ. Two bands of one spin meet at the edge, to within 5 meV.", "HSE06 puts a band edge in another valley, so the masses may differ from these.", "The gap of these bands, 0.89 eV, is well under HSE06's, 1.92, but HSE06 can overstate the gaps of such compounds, so either may be the nearer.", "The magnetic cell is twice as large as the crystal's primitive cell. That folds the bands, so the next band can be the same one, brought from another wavevector.", "The remaining notes are on the crystal's structure and ground state.", "The magnetic order is undecided, since the lowest states are too close to rank with confidence.", "In its magnetic order, a distortion shifts atoms by up to 0.06 Å, which is averaged out in the structure that is given.", "Without a U, the gap in r²SCAN of a compound with moments on an open d shell can be several times too narrow."], "on_the_method": {"known_error": "We have no test on magnets or on bands as narrow as its electrons' and holes', whose masses depend strongly on the functional, and whose real carriers often hop as small polarons."}}, "run_times": {"this_property": ["r²SCAN single point with band energies, 4 runs (56 atoms, 60 k-points, spin-polarised): from 32 s (bands at 24 k-points) to 3.3 min (bands at 320 k-points) on 16 vCPUs, summing to 6.5 min.", "BoltzTraP2, band interpolation and Boltzmann transport (56 atoms, 18 bands, 24 irreducible k-points): 5 s on 4 vCPUs (AMD EPYC).", "Together these used 1.7 vCPU-hours."]}}